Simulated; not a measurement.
{"formula": "Hf2FeRu", "space_group": "P4/mmm", "property": "orbital make-up of the electronic states", "method": {"name": "r²SCAN, with Löwdin's projections of the states", "program": "our DFT code", "known_error": "In our tests on 61 crystals, our DFT code and VASP agreed within 0.05 eV on a centre and 1 point on a share nine times in ten, but another choice of orbitals often changes a share by 10 to 60% of itself, and typically moves a centre by 0.1 eV, or by 0.3 for an early metal's d and 0.7 for a metal's p."}, "notes": ["Our DFT code projects the states on free atoms' orbitals, made orthogonal by Löwdin's method, and our own script averages over energy, so counts and shares are approximate.", "A shell's centre is the mean energy of the middle 80% of its filled states, over all its element's atoms, and its marks are the means around their 10% and 90% points. Its count includes its share of the bonds, so a formally empty shell has one too.", "Energies are from the Fermi level, and states are counted down to −12 eV, or −17 for Hf 5d. A shell may have gaps between its marks, so its centre is a mean and needn't be a level. Weight in a distant band can pull a mark far out, and the centre too.", "Densities of states are of both spins, and are converged to about 5%, except beside narrow peaks and in dips. Those at the Fermi level are averaged over about 0.1 eV, so beside a steep edge they take in its tail.", "The rest of the states lies in shells that aren't named, such as most elements' outer s, or in no orbital, as between the atoms. Most metals' empty p shells aren't projected on, so their neighbours' counts and shares take in part of that weight.", "These states are calculated without spin–orbit coupling, which would split Hf 5d.", "The remaining notes are on the crystal's structure and ground state.", "r²SCAN puts the magnetic metals Cr, Fe and Co too low in energy beside many of their compounds, so one that has been made can seem unstable, most of all where that element is among its competing phases.", "r²SCAN can give a metal moments that are too large, or that the real one lacks, and can choose the wrong order."], "structure": {"cell": {"a": 3.195, "c": 6.343}, "sites": [["Hf", "2g", 0, 0, 0.2433], ["Fe", "1c", 0.5, 0.5, 0], ["Ru", "1d", 0.5, 0.5, 0.5]], "relaxed_in": "r²SCAN", "starting_structure": "a calculated one from the Alexandria database"}, "values": {"filled_shells": {"Hf 5d": {"electrons_per_atom": 3.0, "centre_eV": -2.58, "lower_mark_eV": -4.4, "upper_mark_eV": -0.9}, "Fe 3d": {"electrons_per_atom": 6.9, "centre_eV": -1.58, "lower_mark_eV": -3.0, "upper_mark_eV": -0.6}, "Ru 4d": {"electrons_per_atom": 7.4, "centre_eV": -2.71, "lower_mark_eV": -4.2, "upper_mark_eV": -1.3}}, "states_at_the_fermi_level_per_eV_per_atom": 0.26, "mean_states_per_eV_per_atom_in_ranges_from_the_fermi_level": {"−1.5 to 0 eV": 1.07, "−0.3 to 0 eV": 0.27, "0 to 0.3 eV": 0.29, "0 to 1.5 eV": 0.58}, "shares_at_the_fermi_level_percent": {"Hf 5d": 41, "Fe 3d": 23, "Ru 4d": 13, "the rest": 24}, "states_at_the_fermi_level_per_eV_per_atom_of_its_element": {"Hf 5d": 0.21, "Fe 3d": 0.24, "Ru 4d": 0.13}}, "ground_state": {"method": "r²SCAN", "program": "our DFT code", "energy_above_hull_meV_per_atom": 34, "magnetic_order": "antiferromagnetic"}, "notes_on_the_results": {"notes": ["Within 1.5 eV of the Fermi level the density of states, per eV and atom and averaged over about 0.1 eV, is highest (2.21) at the lower end of that range. Within 1.5 eV of the Fermi level it is lowest (0.25) at −0.10 eV."]}, "run_times": {"this_property": ["Our DFT code, r²SCAN single point with density of states, 2 runs (8 atoms, 363 k-points, 2,646-point k-mesh for the density of states, spin-polarised): 28 to 34 s each on 16 vCPUs (AMD EPYC)."]}}